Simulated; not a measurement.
{"formula": "CeTm3S6", "space_group": "P2_1/m", "property": "magnetic ground state among collinear orders", "method": {"name": "r²SCAN", "program": "our DFT code", "known_error": "On compounds of Ce, Yb and the actinides in our tests, it told rightly whether a magnet has a net moment or is an antiferromagnet in 29 of 41, and gave moments to 30 of 43 that have no magnetic order."}, "notes": ["The moments are spins alone, and a site's is that within a sphere whose radius is about 0.4 of its atom's shortest bond.", "Tm is calculated as trivalent, with its 4f electrons held in the core, so their moment and levels are left out. Its PAW file is pslibrary's, regenerated with an added f projector that was set by agreement with VASP.", "r²SCAN leaves the 4f electron of trivalent Ce at the Fermi level, which can make an insulator a metal. A partly filled 4f shell has several states in r²SCAN, and a calculation can end in one that is up to 0.1 eV per atom above the lowest. Tm's empty 4f level may really lie below the conduction band, and narrow the gap.", "Beside the open 4f shell of trivalent Ce, Eu or Yb, the gap in r²SCAN usually opens at the 4f levels, and was 4 to 8 times too narrow in our tests on five oxides.", "The moment on Ce is the spin alone, without the orbital moment, which opposes the spin and is usually larger."], "caution": "Some of these results are doubtful; see the notes after them.", "structure": {"cell": {"a": 10.968, "b": 3.95, "c": 11.221, "beta": 108.91}, "sites": [["Ce", "2e", 0.0502, 0.25, 0.1955], ["Tm", "2e", 0.1612, 0.25, 0.5875], ["Tm", "2e", 0.4436, 0.25, 0.3335], ["Tm", "2e", 0.6787, 0.25, 0.001], ["S", "2e", 0.1208, 0.25, 0.9636], ["S", "2e", 0.3931, 0.25, 0.5572], ["S", "2e", 0.478, 0.25, 0.1116], ["S", "2e", 0.7307, 0.25, 0.7704], ["S", "2e", 0.8018, 0.25, 0.2511], ["S", "2e", 0.9181, 0.25, 0.5914]], "relaxed_in": "r²SCAN", "starting_structure": "a calculated one from the Materials Project"}, "values": {"magnetic_order_without_the_4f_moments_of_Tm": "antiferromagnetic", "kind_of_order_is_decided_in_this_method": false, "net_moment_without_the_4f_moments_of_Tm_μB_per_formula_unit": 0.0, "site_moments_without_the_4f_moments_of_Tm_μB": {"Ce": [0.98, -0.98]}, "list_of_orders": [{"order": "the ground state's order (spins opposed in all of the Ce–Ce pairs at 3.93 Å, half at 4.60 Å, half at 7.54 Å and half at 10.22 Å)", "energy_meV_per_magnetic_atom": -101}, {"order": "parallel spins", "energy_meV_per_magnetic_atom": 0}, {"order": "spins opposed in none of the Ce–Ce pairs at 3.93 Å, none at 4.60 Å, none at 7.54 Å and all at 10.22 Å", "energy_meV_per_magnetic_atom": 0.1}, {"order": "spins opposed in none of the Ce–Ce pairs at 3.93 Å, none at 4.60 Å, all at 7.54 Å and all at 10.22 Å", "energy_meV_per_magnetic_atom": 0.2}]}, "ground_state": {"method": "r²SCAN", "program": "our DFT code", "energy_above_hull_meV_per_atom": 0}, "notes_on_the_results": {"notes": ["By their coarse meshes of k-points, the list's energies can be several meV off.", "One compound that might be among its lowest competing phases, CeTmS₃ (from the Materials Project, space group Pnma, with 60 atoms in its primitive cell), went uncalculated, so the energy above the hull may be too low.", "The magnetic order is undecided, since the states that were compared may fill their orbitals differently. The values are for the one that ends lowest. Spins are opposed in all of the Ce–Ce pairs at 3.95 Å and in half at 4.61 Å. The spins form (010) layers 2.0 Å apart, two up and two down.", "This is the lowest state found from ten collinear starts. The list's distances and energies, per Ce, are from rougher runs with fewer k-points, on the structure relaxed from parallel spins. With the two compared states relaxed and with the full k-points, this state lies 103 meV per Ce below parallel spins. The list leaves out further states, from +0.7 up. In the list, the states at 0, +0.1 and +0.2 are metals.", "In our runs on such 4f spins, the parallel order and the best opposed one mostly lie within a few meV, so a difference this large probably comes from another filling of the 4f orbitals. So the order is in doubt."]}}